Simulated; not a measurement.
{"material": "amorphous SiO₂/largely crystalline HfO₂ with an oxide layer of 50% Mg and 50% V, at 3.6×10¹⁴ cations/cm²", "family": "thinner and thicker dipole layers between amorphous silica and largely crystalline hafnia", "design": {"dopant": "V", "codopant": "Mg", "share": 50, "cations": 4}, "added_cations_1e14_per_cm2": {"Mg": 1.81, "V": 1.81}, "method": "Learned potentials made this structure. NEP89 quenched the two films, and PET-MAD relaxed them, and then, with every mass set to 25 u, melted the middle of the stack at 5000 K, held it at 3200 K for 4.5 ps, cooled it to 1400 K in 9 ps and then to 100 K, and relaxed it. r²SCAN at 500 eV (PAW, Γ point, dipole correction) then relaxed it for up to 12 steps, towards 0.12 eV/Å. Atoms tagged 0 stayed where the potentials put them, and those tagged 2 moved as one body. The undoped stacks' and crystalline oxides' values were calculated beforehand in the DFT code, with the same PAW files. A threshold shift is the vacuum step of a blank, which is the same stack with a layer of HfO₂, less this stack's. The blank's layer has as many cations as this one. What HSE06 adds to the blank is taken from a blank with eight. No cell was tested for whether bonds still join the silica to the hafnia.", "check_against_measurements": "At this dose the method failed its check. With La, Al and Y, mean shifts from the blank were 0.165 V off, where predicting no shift gives 0.166, though the three came out in the measured order. From the stack with no layer, which wasn't the check's zero, they were 0.05 V off. The measured values were interpolated or scaled from other doses, and the other elements and quantities are unchecked at this one. Measured with Mg alone, in other stacks: −0.2 V (Ritzenthaler et al., ICICDT 2015) and −0.5 V (Sato et al., VLSI Symposium 2008), both at unknown doses. No measured shift was compared for V.", "limits": "There is no silicon channel, gate metal or fixed charge, and the layer was put at the interface by hand. The potentials have no explicit long-range electrostatics. PET-MAD's energies favour large dipoles more than r²SCAN's do, so it probably exaggerates differences between layers. The slab's free faces can set its gap. The melt's height is fixed by an assumed volume for each oxide, which the added thickness mostly repeats.", "note": "This is one small glass. Its step scatters from glass to glass by 0.6 to 1.2 V, depending on the layer, so only the mean of many is a prediction. A state's shares are as the DFT code divides it among the atoms, and another division would give other shares.", "zero_of_the_shifts": "The blank only adds HfO₂ to HfO₂, which should shift nothing, yet its vacuum step lies 0.21 ± 0.05 V from that of the stack with no layer, for an unknown cause. So the zero of these shifts is unsure by about that much, and those from the blank were mostly more negative than the measured ones. This layer's mean shift is negative from the blank and positive from the stack with no layer, so the calculation doesn't show which way it moves a threshold.", "threshold_shift_of_all_cells_V": {"mean": -0.188, "standard_error": 0.069, "cells": 125, "mean_from_the_stack_with_no_layer": 0.022}, "r2SCAN": {"vacuum_step_hafnia_less_silica_eV": -0.459, "slab_gap_eV": 2.639, "highest_filled_state_shares": {"O": 0.94, "Si": 0.0, "Hf": 0.05, "V": 0.0, "Mg": 0.0}, "lowest_empty_state_shares": {"O": 0.3, "Si": 0.0, "Hf": 0.03, "V": 0.67, "Mg": 0.0}, "threshold_shift_V": -0.464, "largest_force_left_eV_per_angstrom": 0.117, "dopants": {"Mg": {"effective_coordination_number": 4.9, "oxygen_bond_angstrom": 2.064, "share_of_its_oxygens_on_Si": 0.55, "share_of_its_oxygens_on_Hf": 0.55}, "V": {"effective_coordination_number": 3.61, "oxygen_bond_angstrom": 1.704, "share_of_its_oxygens_on_Si": 0.25, "share_of_its_oxygens_on_Hf": 0.5}}, "Si_O_Si_bridges": 42, "oxygens_on_one_Si": 12, "O_O_bonds": 0}, "structure_from_the_learned_potentials": {"cell_angstrom": [10.5, 10.5, 28.0], "elements": "O O Si Si Si O O O Si O O Si O O Si O Si O Si Si O O O O O Si O Si O O O O Si O Si Si O O Si O O O O Si O O O O O O Si O O Si O O O O O O Si O Si O Si Si O O O Si Si O O O O O O O Hf O O Hf O Hf O Hf Hf O Hf O Hf Hf O O Hf O O O Hf O O O O O O Hf O O Hf O O Hf O O Hf O Hf O Hf O Hf Hf Hf O Hf O Hf O O O Hf O O O O O O O O O Hf O O Hf V O O O O V O O Mg Mg O", "tags": "11100011100110011011101000011110000000100010011110101111001111101011100022111121112122111221121122212221122111211111211112212211121212112211111211111111111", "positions_angstrom": [[5.367, 8.729, 10.613], [9.415, 0.769, 10.64], [0.667, 6.358, 11.083], [5.177, 0.056, 6.884], [10.236, 8.836, 7.27], [8.065, 0.122, 8.583], [6.194, 2.101, 14.939], [0.392, 2.344, 12.113], [8.315, 0.236, 15.171], [1.141, 4.42, 7.663], [4.697, 5.555, 5.703], [0.462, 3.799, 12.797], [8.868, 1.342, 14.143], [2.021, 5.082, 5.299], [1.091, 3.98, 6.097], [1.183, 7.684, 11.87], [5.68, 0.834, 14.07], [6.965, 6.523, 6.847], [9.054, 10.033, 9.684], [4.794, 4.657, 9.519], [1.172, 6.318, 9.547], [5.476, 10.496, 8.447], [7.945, 6.85, 9.188], [4.266, 1.364, 6.485], [8.49, 2.088, 6.854], [3.159, 6.142, 5.829], [2.283, 10.496, 5.513], [4.645, 9.849, 9.689], [1.007, 4.953, 11.783], [1.414, 1.064, 14.726], [5.097, 6.104, 10.206], [9.384, 10.019, 6.474], [2.674, 8.983, 6.027], [4.204, 9.258, 6.604], [2.622, 1.268, 6.497], [8.585, 3.684, 6.51], [8.774, 4.814, 7.691], [2.877, 6.382, 7.416], [2.566, 0.336, 9.48], [6.706, 0.15, 6.278], [2.934, 7.616, 5.145], [1.292, 8.655, 6.859], [1.246, 8.603, 14.488], [8.154, 0.487, 7.005], [1.854, 2.555, 5.919], [8.453, 8.925, 10.703], [3.183, 4.593, 9.292], [4.688, 4.046, 12.926], [5.26, 3.408, 10.467], [9.471, 7.399, 7.077], [5.546, 2.981, 12.038], [7.084, 4.106, 5.92], [7.067, 6.976, 11.698], [0.242, 0.863, 11.552], [4.529, 10.314, 14.619], [4.628, 7.04, 12.652], [10.009, 3.853, 5.664], [5.543, 4.683, 8.067], [1.56, 3.75, 13.977], [9.508, 6.438, 11.21], [8.268, 7.34, 10.659], [9.483, 4.215, 13.324], [0.465, 8.592, 13.045], [2.164, 1.002, 8.057], [5.448, 7.232, 11.298], [2.068, 5.464, 8.48], [1.409, 0.575, 10.505], [3.963, 0.736, 10.28], [5.588, 3.434, 18.065], [8.352, 6.4, 7.709], [6.032, 5.204, 6.593], [10.206, 9.215, 8.85], [9.369, 3.346, 21.21], [1.863, 10.206, 20.591], [0.882, 3.133, 16.633], [6.171, 0.976, 17.988], [8.239, 7.233, 17.408], [7.928, 3.788, 16.294], [3.306, 8.607, 21.04], [8.922, 1.532, 18.983], [7.764, 4.159, 19.297], [10.231, 7.715, 15.695], [9.947, 8.69, 22.855], [5.946, 3.83, 20.154], [1.894, 1.611, 22.516], [3.074, 1.57, 20.853], [9.261, 10.217, 17.956], [4.867, 5.589, 19.913], [7.896, 3.119, 14.167], [4.123, 3.388, 21.006], [8.68, 1.427, 21.006], [1.873, 10.218, 18.489], [1.015, 6.77, 16.823], [6.804, 4.762, 21.751], [5.894, 0.034, 19.936], [9.088, 9.439, 15.843], [9.76, 7.04, 20.969], [7.206, 7.753, 22.781], [5.931, 6.626, 21.83], [5.945, 6.033, 17.522], [9.874, 10.181, 20.715], [1.498, 3.562, 20.717], [1.974, 8.658, 22.67], [6.613, 1.942, 20.436], [7.608, 9.326, 19.141], [0.62, 6.933, 22.43], [1.717, 6.822, 20.731], [1.598, 1.668, 19.267], [6.662, 7.612, 18.562], [10.357, 5.133, 19.144], [1.886, 5.037, 22.739], [4.335, 1.616, 17.303], [5.668, 8.858, 17.182], [7.121, 3.131, 12.355], [4.972, 5.627, 14.054], [2.75, 8.368, 19.079], [8.713, 5.25, 20.971], [6.238, 7.287, 15.053], [1.235, 3.536, 18.584], [3.099, 0.05, 16.912], [0.895, 6.868, 18.788], [3.017, 5.183, 21.031], [0.505, 3.395, 22.411], [4.068, 5.228, 15.757], [8.376, 8.549, 21.376], [9.889, 1.43, 22.698], [7.495, 5.78, 16.164], [0.426, 0.403, 17.34], [9.614, 7.856, 13.522], [7.373, 10.343, 21.374], [4.175, 4.984, 17.698], [9.91, 5.22, 22.751], [9.204, 6.123, 15.229], [5.39, 8.398, 20.593], [7.418, 6.84, 20.326], [6.946, 5.095, 14.217], [3.935, 6.773, 22.091], [4.301, 0.03, 21.278], [8.231, 1.02, 16.6], [0.067, 8.694, 18.442], [7.527, 2.551, 17.859], [3.993, 0.805, 19.118], [2.469, 5.343, 18.837], [0.681, 10.28, 22.304], [1.822, 2.561, 15.264], [3.201, 3.202, 17.992], [3.804, 8.071, 15.48], [5.279, 1.408, 12.587], [3.145, 9.304, 9.204], [5.29, 8.69, 15.528], [0.288, 10.124, 12.581], [6.904, 10.184, 14.468], [8.666, 6.104, 13.282], [2.584, 9.958, 15.114], [3.483, 2.426, 15.559]]}, "structure_after_r2SCAN": {"cell_angstrom": [10.5, 10.5, 28.0], "elements": "O O Si Si Si O O O Si O O Si O O Si O Si O Si Si O O O O O Si O Si O O O O Si O Si Si O O Si O O O O Si O O O O O O Si O O Si O O O O O O Si O Si O Si Si O O O Si Si O O O O O O O Hf O O Hf O Hf O Hf Hf O Hf O Hf Hf O O Hf O O O Hf O O O O O O Hf O O Hf O O Hf O O Hf O Hf O Hf O Hf Hf Hf O Hf O Hf O O O Hf O O O O O O O O O Hf O O Hf V O O O O V O O Mg Mg O", "tags": "11100011100110011011101000011110000000100010011110101111001111101011100022111121112122111221121122212221122111211111211112212211121212112211111211111111111", "positions_angstrom": [[5.425, 8.846, 10.601], [9.48, 0.871, 10.556], [0.701, 6.536, 11.052], [5.177, 0.056, 6.884], [10.236, 8.836, 7.27], [8.065, 0.122, 8.583], [6.213, 2.434, 14.987], [0.294, 2.591, 12.088], [8.394, 0.624, 15.214], [1.141, 4.42, 7.663], [4.697, 5.555, 5.703], [0.458, 4.032, 12.796], [8.915, 1.706, 14.149], [2.021, 5.082, 5.299], [1.091, 3.98, 6.097], [1.203, 7.883, 11.823], [5.746, 1.14, 14.122], [6.965, 6.523, 6.847], [9.085, 10.089, 9.68], [4.802, 4.76, 9.525], [1.191, 6.392, 9.509], [5.476, 10.496, 8.447], [7.958, 6.893, 9.176], [4.266, 1.364, 6.485], [8.49, 2.088, 6.854], [3.159, 6.142, 5.829], [2.283, 10.496, 5.513], [4.645, 9.937, 9.715], [1.057, 5.151, 11.777], [1.427, 1.37, 14.793], [5.073, 6.245, 10.151], [9.384, 10.019, 6.474], [2.674, 8.983, 6.027], [4.204, 9.258, 6.604], [2.622, 1.268, 6.497], [8.585, 3.684, 6.51], [8.774, 4.814, 7.691], [2.877, 6.382, 7.416], [2.601, 0.478, 9.528], [6.706, 0.15, 6.278], [2.934, 7.616, 5.145], [1.292, 8.655, 6.859], [1.301, 8.892, 14.451], [8.154, 0.487, 7.005], [1.854, 2.555, 5.919], [8.448, 9.016, 10.703], [3.191, 4.628, 9.308], [4.742, 4.316, 12.957], [5.31, 3.58, 10.515], [9.471, 7.399, 7.077], [5.611, 3.244, 12.096], [7.084, 4.106, 5.92], [7.068, 7.06, 11.66], [0.256, 1.101, 11.522], [4.58, 10.617, 14.626], [4.625, 7.244, 12.616], [10.009, 3.853, 5.664], [5.543, 4.683, 8.067], [1.556, 3.992, 13.971], [9.548, 6.598, 11.196], [8.275, 7.43, 10.634], [9.516, 4.523, 13.352], [0.524, 8.828, 13.011], [2.164, 1.002, 8.057], [5.456, 7.349, 11.264], [2.068, 5.464, 8.48], [1.493, 0.93, 10.53], [4.034, 0.868, 10.262], [5.665, 3.885, 18.115], [8.352, 6.4, 7.709], [6.032, 5.204, 6.593], [10.206, 9.215, 8.85], [9.471, 3.835, 21.237], [1.965, 10.696, 20.618], [0.931, 3.518, 16.674], [6.252, 1.418, 18.01], [8.347, 7.682, 17.359], [7.953, 4.189, 16.314], [3.408, 9.096, 21.066], [9.033, 2.002, 19.004], [7.854, 4.645, 19.314], [10.235, 8.067, 15.688], [10.05, 9.179, 22.881], [6.052, 4.314, 20.191], [1.996, 2.101, 22.543], [3.177, 2.059, 20.88], [9.378, 10.675, 17.989], [4.969, 6.069, 19.954], [7.933, 3.466, 14.246], [4.225, 3.878, 21.033], [8.782, 1.916, 21.032], [1.988, 10.69, 18.529], [1.047, 7.252, 16.85], [6.906, 5.252, 21.777], [5.992, 0.502, 19.968], [9.208, 9.854, 15.862], [9.862, 7.529, 20.996], [7.308, 8.242, 22.808], [6.033, 7.116, 21.856], [6.038, 6.49, 17.576], [9.976, 10.671, 20.742], [1.6, 4.051, 20.743], [2.077, 9.147, 22.697], [6.729, 2.422, 20.418], [7.71, 9.802, 19.154], [0.722, 7.422, 22.456], [1.819, 7.311, 20.758], [1.698, 2.156, 19.284], [6.818, 8.077, 18.558], [10.458, 5.618, 19.183], [1.988, 5.526, 22.766], [4.414, 2.076, 17.326], [5.756, 9.28, 17.203], [7.174, 3.446, 12.424], [5.008, 5.913, 14.066], [2.868, 8.842, 19.103], [8.815, 5.739, 20.998], [6.21, 7.636, 15.045], [1.329, 4.013, 18.608], [3.204, 0.491, 16.936], [0.984, 7.356, 18.829], [3.119, 5.672, 21.057], [0.608, 3.884, 22.437], [4.159, 5.594, 15.798], [8.478, 9.039, 21.403], [9.992, 1.919, 22.725], [7.52, 6.178, 16.179], [0.543, 0.823, 17.351], [9.651, 8.135, 13.487], [7.475, 10.832, 21.401], [4.266, 5.449, 17.746], [10.012, 5.71, 22.778], [9.235, 6.454, 15.245], [5.492, 8.887, 20.619], [7.521, 7.336, 20.348], [6.984, 5.447, 14.247], [4.037, 7.262, 22.118], [4.403, 0.52, 21.304], [8.317, 1.45, 16.619], [0.151, 9.168, 18.569], [7.6, 2.982, 17.911], [4.075, 1.287, 19.141], [2.562, 5.831, 18.853], [0.784, 10.769, 22.331], [1.839, 2.878, 15.312], [3.279, 3.68, 17.981], [3.782, 8.463, 15.628], [5.361, 1.677, 12.626], [3.116, 9.409, 9.322], [5.288, 9.041, 15.582], [0.349, 10.355, 12.53], [6.981, 10.539, 14.54], [8.703, 6.386, 13.309], [2.616, 10.289, 15.171], [3.509, 2.791, 15.563]]}, "run_times": ["melt and quench of 2 cells with the learned potential PET-MAD, 64 runs (155 atoms): 1,816 to 5,618 s each on 4 vCPUs (AMD EPYC, Intel Xeon).", "r²SCAN relaxation, 128 runs (155 atoms): 90 to 798 s each on 16 vCPUs (AMD EPYC, Intel Xeon).", "HSE06 single point, 4 runs (155 atoms): 434 to 780 s each on 16 vCPUs (AMD EPYC)."]}